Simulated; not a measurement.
{"property": "hyperfine couplings of a paramagnetic defect, as ESR and ENDOR would see them", "host": "4H-SiC", "formula": "SiC", "defect": "As on a site of Si next to a vacancy of C", "symbol": "As_Si–v_C", "charge": 0, "spin_S": "1/2", "lies_on": "the hexagonal site of Si and the quasi-cubic site of C", "method": "Every coupling is calculated by DFT, and not measured, in the plane-wave PAW program VASP 6.6.1 (a patched build), with the tensors as in Szász, Hornos, Marsman and Gali (Phys. Rev. B 88, 075202). Each is under its method's name: the screened hybrid HSE06; DD-PBE0, an unscreened hybrid with a share of 1/ε∞ = 0.151 of exact exchange (with ε∞ from r²SCAN in our DFT code); the meta-GGA r²SCAN; or the GGA PBEsol. With less exact exchange a trapped carrier tends to spread further. The cell has 160 sites, on r²SCAN's lattice from our DFT code, with the Γ point alone, a cutoff of 400 eV and the PAW files As_GW, C and Si_GW. The starting structure and the spin came from an earlier search over sites, shapes and spins, in r²SCAN and HSE06 in our DFT code. HSE06 relaxed it at that spin, aiming at forces under 0.05 eV/Å. Each method was then made self-consistent at that one structure and spin, from HSE06's orbitals. To show the one k-point's error, which is probably smaller in the hybrids, PBEsol was also run on a 2×2×2 Monkhorst–Pack mesh. The contact term includes VASP's perturbative term for the core's polarisation at C, which VASP finds with a GGA's potential in every method. It leaves out the frozen core's polarisation at As and Si. The calculation is scalar-relativistic, with no spin–orbit coupling, and so has no g shift and no orbital term. It has no vibrations either. Nuclear spins, moments and abundances are from EasySpin's table, after Stone (IAEA INDC(NDS)-0658 and 0650).", "lab_check": "For nuclei other than transition-metal guests' own, the method passed its check against 73 measured couplings of 45 centres: HSE06's median error in a coupling's size was 7%, with 65 within 30%. DD-PBE0's was 7%, r²SCAN's 10% and PBEsol's 19%. HSE06's median error in 16 measured quadrupole couplings' sizes was 8%, and 58 of 71 centres had the point group of their source's model. Signs weren't checked, and many of the measured values were read from abstracts or from others' tables. Another 8 measured centres have no finished calculation.", "known_error": "In tests in HSE06 on a few centres, the largest coupling of the atom with the most spin changed by up to 7% in a cell twice as large (5 centres, in SiC, AlN, Si₃N₄ and HfO₂), by up to 3% with a higher cutoff and finer grids (9 centres), and by under 1% when relaxed further (10). In the first two of those tests, weaker couplings changed by up to 11% and 6%. All of those were at the Γ point. For five more centres in smaller cells of InGaZnO₄, In₂O₃ and ZnO, three of them at a mean-value point, the higher cutoff and finer grids changed none by over 4%. In narrower gaps the spin reaches further, and the errors are larger: for Se⁺ in Si, in PBEsol, 512 sites on a mesh changed the nearest Si's coupling by about 20%, and a weaker one by over a factor of two. Each PAW file was tested on a few small radicals or free ions, against all-electron X2C in PySCF in the same functional, with the coupling's operator by our own code. Each isotope below has VASP's error in a for the worst test with s-like spin, and for the worst with pure p or d spin, whose a comes from polarisation alone, where there was such a test. Those errors are percentages of the all-electron HSE06 value, and a positive one lies on the side away from zero. With p or d spin, much of r²SCAN's and PBEsol's difference from HSE06 in a is this error in the core's treatment, so b and the atoms' spins compare the functionals more fairly. The field gradients weren't tested in that way. Quadrupole couplings of B, Zn, Ga, Ge and In may be somewhat off. Searching 61 defects again, with three times the random moves, found a lower state at 7 of their 183 stable charges (4%).", "definitions": "Couplings are for H = S·A·I, with the state's whole spin S, and include the sign of the isotope's magnetic moment. The isotropic part a is the contact term. The axial part b is half of the dipolar principal value of largest size, so an axial tensor has a + 2b along its axis and a − b across it. At g = 2, 28.0 MHz splits a line by 1 mT. Vzz is the electric field gradient's principal value of largest size, and η is |Vxx − Vyy|/|Vzz|. In the methods other than HSE06, b and Vzz are from the principal values whose axes lie nearest to HSE06's. An atom's spin is the net spin, in electrons, of all the space that is nearer to it than to any other atom, so a vacancy's is shared among its neighbours. The parts by angular momentum are those within its PAW sphere, which misses much of a diffuse orbital and can take in some of a neighbour's. Places are in Å from the defect's middle. They and the axes are in the Cartesian frame of the primitive cell below. A small v is a vacancy.", "structure_in_HSE06": {"in_words": "One As lies on a 4-fold site of Si, with 3 C at 1.97 to 2.01 Å. A 4-fold site of C is empty, 1.82 Å from the As.", "atoms_as_element_x_y_z_spin": ["As -0.75 0.43 0.30 0.04", "Si 0.92 -2.05 0.34 0.08", "Si 2.27 0.24 0.35 0.08", "Si 0.77 -0.44 -2.23 0.40", "C -2.42 -0.42 -0.30 0.00", "C -0.83 2.30 -0.30 0.00", "C -0.82 0.48 2.30 0.04"]}, "spin_on_all_atoms_by_element": {"HSE06": {"As": 0.04, "C": 0.29, "Si": 0.67}, "DD-PBE0": {"As": 0.04, "C": 0.3, "Si": 0.67}, "r²SCAN": {"As": 0.03, "C": 0.3, "Si": 0.67}, "PBEsol": {"As": 0.04, "C": 0.32, "Si": 0.65}, "PBEsol on the mesh": {"As": 0.04, "C": 0.31, "Si": 0.65}}, "isotopes": {"⁷⁵As": {"I": "3/2", "γ/2π_MHz/T": 7.315, "Q_barn": 0.314, "natural_abundance_percent": 100.0, "tests_on_radicals": {"with s-like spin": {"all_electron_a_in_HSE06_MHz": 1127, "VASP's_error_percent": {"HSE06": 2, "r²SCAN": -3, "PBEsol": 3}}, "with pure p spin": {"all_electron_a_in_HSE06_MHz": -25.0, "VASP's_error_percent": {"HSE06": 43, "r²SCAN": 218, "PBEsol": -30}}, "VASP's_error_in_b_in_HSE06_percent": 1}}, "²⁹Si": {"I": "1/2", "γ/2π_MHz/T": -8.465, "natural_abundance_percent": 4.6832, "tests_on_radicals": {"with s-like spin": {"all_electron_a_in_HSE06_MHz": -416, "VASP's_error_percent": {"HSE06": 1, "r²SCAN": -5, "PBEsol": 2}}, "with pure p spin": {"all_electron_a_in_HSE06_MHz": -145, "VASP's_error_percent": {"HSE06": 3, "r²SCAN": -15, "PBEsol": 8}}, "VASP's_error_in_b_in_HSE06_percent": -1}}, "¹³C": {"I": "1/2", "γ/2π_MHz/T": 10.708, "natural_abundance_percent": 1.07, "tests_on_radicals": {"with s-like spin": {"all_electron_a_in_HSE06_MHz": 288, "VASP's_error_percent": {"HSE06": 1, "r²SCAN": 9, "PBEsol": 5}}, "with pure p spin": {"all_electron_a_in_HSE06_MHz": 83.2, "VASP's_error_percent": {"HSE06": 5, "r²SCAN": 40, "PBEsol": 19}}, "VASP's_error_in_b_in_HSE06_percent": 3}}}, "about_the_shells": "No symmetry was imposed on the runs. The approximate point group has those of the crystal's operations that keep the nearby atoms within 0.07 Å (0.2 Å in a flexible network, if its bonds match), and the main spins and their couplings within 15%, in HSE06 or on a mesh if one was run. Spins and tensors are averaged over it, since the supercell and its k-point often have less symmetry than the defect. Where they split like nuclei by more than that, the group found is too low. A shell is the nuclei of one element that lie about as far from the defect's middle and whose principal values match within about 5% of the largest, by symmetry or by chance. Its values are their mean, and its place, neighbours and axis are those of one of them. Only the defect's own atoms, those with the most spin and the most strongly coupled are given, and none that lies nearly as close to the defect's image in the next cell. The values are for one frozen structure, whose spin can be gathered on fewer atoms than ESR finds. A real centre that hops or tunnels between like distortions shows their average, and one on another of the host's sites may differ.", "approximate_point_group": "Cs", "shells": [{"nucleus": "⁷⁵As", "count": 1, "role": "the defect's own", "place_Å": "-0.75 0.43 0.30", "from_the_nearest_atom_with_the_most_spin_Å": 3.07, "neighbours": "3 C at 1.97 to 2.01 Å", "spin_on_each_atom": {"HSE06": 0.037, "DD-PBE0": 0.037, "r²SCAN": 0.034, "PBEsol": 0.039, "PBEsol on the mesh": 0.04}, "spin_in_its_sphere_in_HSE06": {"s": 0.001, "p": -0.001, "d": 0.007}, "isotropic_a_MHz": {"HSE06": 23.9, "DD-PBE0": 21.0, "r²SCAN": 18.9, "PBEsol": 15.6, "PBEsol on the mesh": 18.6}, "axial_b_MHz": {"HSE06": -7.58, "DD-PBE0": -6.34, "r²SCAN": -8.42, "PBEsol": -3.45, "PBEsol on the mesh": -3.95}, "principal_values_in_HSE06_MHz": [37.8, 25.1, 8.71], "quadrupole_coupling_eQVzz/h_MHz": {"HSE06": -173, "DD-PBE0": -167, "r²SCAN": -168, "PBEsol": -152, "PBEsol on the mesh": -143}, "η_in_HSE06": 0.05}, {"nucleus": "²⁹Si", "count": 1, "role": "the one with the most spin in HSE06", "place_Å": "0.77 -0.44 -2.23", "neighbours": "3 C at 1.88 Å", "spin_on_each_atom": {"HSE06": 0.405, "DD-PBE0": 0.39, "r²SCAN": 0.408, "PBEsol": 0.346, "PBEsol on the mesh": 0.352}, "spin_in_its_sphere_in_HSE06": {"s": 0.048, "p": 0.151, "d": 0.004}, "isotropic_a_MHz": {"HSE06": -421, "DD-PBE0": -400, "r²SCAN": -455, "PBEsol": -359, "PBEsol on the mesh": -364}, "axial_b_MHz": {"HSE06": -50.7, "DD-PBE0": -48.8, "r²SCAN": -50.1, "PBEsol": -43.1, "PBEsol on the mesh": -44.0}, "principal_values_in_HSE06_MHz": [-522, -371, -370], "axis_of_b_in_HSE06": "0.01 0.00 1.00"}, {"nucleus": "²⁹Si", "count": 2, "place_Å": "0.92 -2.05 0.34", "from_the_nearest_atom_with_the_most_spin_Å": 3.04, "neighbours": "3 C at 1.87 to 1.98 Å", "spin_on_each_atom": {"HSE06": 0.077, "DD-PBE0": 0.077, "r²SCAN": 0.073, "PBEsol": 0.078, "PBEsol on the mesh": 0.078}, "spin_in_its_sphere_in_HSE06": {"s": 0.004, "p": 0.009, "d": 0.011}, "isotropic_a_MHz": {"HSE06": -32.2, "DD-PBE0": -33.6, "r²SCAN": -32.3, "PBEsol": -40.3, "PBEsol on the mesh": -39.8}, "axial_b_MHz": {"HSE06": -5.73, "DD-PBE0": -5.56, "r²SCAN": -6.27, "PBEsol": -5.03, "PBEsol on the mesh": -5.04}, "principal_values_in_HSE06_MHz": [-43.6, -28.8, -24.1], "axis_of_b_in_HSE06": "0.29 0.92 0.26"}, {"nucleus": "¹³C", "count": 1, "place_Å": "2.31 -1.33 -2.84", "from_the_nearest_atom_with_the_most_spin_Å": 1.88, "neighbours": "4 Si at 1.88 to 1.89 Å", "spin_on_each_atom": {"HSE06": 0.045, "DD-PBE0": 0.044, "r²SCAN": 0.044, "PBEsol": 0.044, "PBEsol on the mesh": 0.043}, "spin_in_its_sphere_in_HSE06": {"s": 0.005, "p": 0.019}, "isotropic_a_MHz": {"HSE06": 33.0, "DD-PBE0": 32.1, "r²SCAN": 36.8, "PBEsol": 30.3, "PBEsol on the mesh": 28.1}, "core's_part_of_a_in_HSE06_MHz": -3.26, "axial_b_MHz": {"HSE06": 3.92, "DD-PBE0": 3.9, "r²SCAN": 3.97, "PBEsol": 3.73, "PBEsol on the mesh": 3.69}, "principal_values_in_HSE06_MHz": [40.8, 29.4, 28.8], "axis_of_b_in_HSE06": "-0.47 0.27 0.84"}, {"nucleus": "¹³C", "count": 2, "place_Å": "0.76 -2.18 2.24", "from_the_nearest_atom_with_the_most_spin_Å": 4.8, "neighbours": "4 Si at 1.87 to 1.91 Å", "spin_on_each_atom": {"HSE06": 0.039, "DD-PBE0": 0.039, "r²SCAN": 0.04, "PBEsol": 0.04, "PBEsol on the mesh": 0.039}, "spin_in_its_sphere_in_HSE06": {"s": 0.005, "p": 0.019}, "isotropic_a_MHz": {"HSE06": 32.1, "DD-PBE0": 31.4, "r²SCAN": 35.0, "PBEsol": 30.0, "PBEsol on the mesh": 29.6}, "core's_part_of_a_in_HSE06_MHz": -3.2, "axial_b_MHz": {"HSE06": 3.55, "DD-PBE0": 3.57, "r²SCAN": 3.65, "PBEsol": 3.52, "PBEsol on the mesh": 3.49}, "principal_values_in_HSE06_MHz": [39.2, 28.7, 28.3], "axis_of_b_in_HSE06": "-0.02 -0.24 0.97"}, {"nucleus": "¹³C", "count": 2, "place_Å": "-0.80 -1.31 -2.82", "from_the_nearest_atom_with_the_most_spin_Å": 1.88, "neighbours": "4 Si at 1.87 to 1.90 Å", "spin_on_each_atom": {"HSE06": 0.041, "DD-PBE0": 0.04, "r²SCAN": 0.039, "PBEsol": 0.04, "PBEsol on the mesh": 0.04}, "spin_in_its_sphere_in_HSE06": {"s": 0.004, "p": 0.016}, "isotropic_a_MHz": {"HSE06": 27.0, "DD-PBE0": 26.3, "r²SCAN": 30.8, "PBEsol": 24.5, "PBEsol on the mesh": 23.6}, "core's_part_of_a_in_HSE06_MHz": -2.76, "axial_b_MHz": {"HSE06": 3.5, "DD-PBE0": 3.48, "r²SCAN": 3.47, "PBEsol": 3.36, "PBEsol on the mesh": 3.37}, "principal_values_in_HSE06_MHz": [34.0, 23.7, 23.3], "axis_of_b_in_HSE06": "0.52 0.29 0.81"}, {"nucleus": "²⁹Si", "count": 2, "place_Å": "-0.79 -1.31 -4.72", "from_the_nearest_atom_with_the_most_spin_Å": 3.06, "neighbours": "4 C at 1.88 to 1.90 Å", "spin_on_each_atom": {"HSE06": 0.018, "DD-PBE0": 0.018, "r²SCAN": 0.018, "PBEsol": 0.019, "PBEsol on the mesh": 0.018}, "spin_in_its_sphere_in_HSE06": {"s": 0.003, "p": 0.007, "d": 0.002}, "isotropic_a_MHz": {"HSE06": -28.2, "DD-PBE0": -28.1, "r²SCAN": -29.7, "PBEsol": -27.7, "PBEsol on the mesh": -25.6}, "axial_b_MHz": {"HSE06": -2.84, "DD-PBE0": -2.85, "r²SCAN": -2.94, "PBEsol": -2.83, "PBEsol on the mesh": -2.78}, "principal_values_in_HSE06_MHz": [-33.9, -25.4, -25.3], "axis_of_b_in_HSE06": "-0.23 -0.14 0.96"}, {"nucleus": "²⁹Si", "count": 1, "place_Å": "2.30 -1.32 -4.72", "from_the_nearest_atom_with_the_most_spin_Å": 3.05, "neighbours": "4 C at 1.88 to 1.89 Å", "spin_on_each_atom": {"HSE06": 0.017, "DD-PBE0": 0.017, "r²SCAN": 0.017, "PBEsol": 0.018, "PBEsol on the mesh": 0.018}, "spin_in_its_sphere_in_HSE06": {"s": 0.003, "p": 0.007, "d": 0.002}, "isotropic_a_MHz": {"HSE06": -26.6, "DD-PBE0": -26.2, "r²SCAN": -27.5, "PBEsol": -24.7, "PBEsol on the mesh": -25.1}, "axial_b_MHz": {"HSE06": -2.88, "DD-PBE0": -2.89, "r²SCAN": -2.96, "PBEsol": -2.86, "PBEsol on the mesh": -2.83}, "principal_values_in_HSE06_MHz": [-32.3, -23.8, -23.6], "axis_of_b_in_HSE06": "0.22 -0.13 0.97"}], "agreement_between_methods": {"about": "Each is against HSE06. The overlap is 1 − Σ|s − s′|/Σ(|s| + |s′|) over all atoms, and is 1 where their spins are the same. The counts and the mean are over the shells above that have a principal value of 5 MHz or more in HSE06, and the mean is of the changes' sizes, in the principal value whose axis lies nearest to that of HSE06's largest.", "DD-PBE0": {"overlap_of_the_atoms'_spins": 0.98, "shells_with_the_same_sign_of_a": "8 of 8", "same_strongest_shell": true, "mean_change_in_the_largest_principal_value_percent": 3}, "r²SCAN": {"overlap_of_the_atoms'_spins": 0.98, "shells_with_the_same_sign_of_a": "8 of 8", "same_strongest_shell": true, "mean_change_in_the_largest_principal_value_percent": 7}, "PBEsol": {"overlap_of_the_atoms'_spins": 0.94, "shells_with_the_same_sign_of_a": "8 of 8", "same_strongest_shell": true, "mean_change_in_the_largest_principal_value_percent": 12}}, "host_crystal": {"space_group": "P6_3mc", "primitive_cell_Å": ["3.0779 0.0000 0.0000", "-1.5390 2.6655 0.0000", "0.0000 0.0000 10.0772"], "supercell_matrix": [[0, 4, 0], [2, -1, -1], [-5, -2, 0]], "nearest_image_Å": 12.3}, "run_times": ["a rough start in PBEsol or PBEsol+U, an HSE06 relaxation, and the couplings in HSE06 and then in the three other methods, and in PBEsol on a mesh, in VASP (159 atoms): 3,278 s on 16 vCPUs (AMD EPYC)."]}